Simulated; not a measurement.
{"layers_of": "EtCp", "formula": "C7H9", "series": "Only the coverage changes.", "abbreviations": {"EtCp": "ethylcyclopentadienyl, C7H9"}, "face": "Ir(211)", "about": "Part of a network of reactions for the thermal atomic layer deposition of Ir on itself. The slab was cut from the crystal at rev-vdW-DF2's lattice (a = 3.859 Å), and is 8.5 Å thick, with its lowest 50% of atoms held. It has (111) terraces three atoms wide, between (100) steps. In rev-vdW-DF2's tests of this slab with Cl, CO and an adatom, a finer k-mesh than the energies' moved an energy of adsorption by up to 0.008 eV (0.4%), a wider cell (where the site was the same) by 0.009 eV (0.5%), and more held layers by 0.02 eV (1.2%), where the percentages are of those energies' mean size.", "method": "Plane-wave PAW DFT in our DFT code. rev-vdW-DF2 made the structures and vibrations, from starts that learned potentials proposed, and r²SCAN+rVV10, optB88-vdW and RPBE are single points on those structures. optB88-vdW is close kin to rev-vdW-DF2, so their agreement shows little. RPBE has no dispersion, so it binds large fragments too weakly, to the slab and to each other. A star marks what is adsorbed. Energies are electronic, with no zero-point energy unless they say so. PET-MAD ran with D3 dispersion. The slab is Ir120, with its lowest 60 atoms held, in a cell of 1.82 nm² by 30 Å, with a dipole correction. Its k-mesh is 2×2 shifted for structures and 2×2 shifted for energies, which are extrapolated from a Gaussian smearing of 0.2 eV. Each energy had a search for lower electronic states. rev-vdW-DF2's also tested for a magnet, and the other methods have spin only where it found one. Each layer is the lowest that was found with every copy whole and touching the slab, and with no atom of the slab over about 1.8 Å from its site. It has to repeat with the cell, so an order that doesn't fit is missed. Copies may not come within bonding distance, of about 1.25 single bonds, except by metal, Si or B atoms, or as bare P. Nothing here tests a layer against breaking up, or against a compound of the film. The cell holds only a few copies, and some counts can't pack evenly in it. So where the binding jumps, and by how much, depends on the cell as well as on the ligand. ", "known_errors": ["Against 9 binding energies of H, O and small molecules on Ru, Rh and Ir, derived from measurements, the mean absolute error was 0.33 eV (29% of the mean size) in rev-vdW-DF2, 0.49 (43%) in r²SCAN+rVV10, 0.33 (29%) in optB88-vdW and 0.29 (25%) in RPBE. In rev-vdW-DF2, all of them were too strong. RPBE's error is mostly that of NH₃ and two alkanes, which it binds too weakly or not at all. In rev-vdW-DF2, 7 differences between them of over 0.2 eV (0.61 on average) were 25% off, and 100% had the right sign. So rev-vdW-DF2 missed our pass mark (0.2 eV and 25%, with differences under 50% off and 85% right in sign). Trends between faces are barely tested. No measured case had a halogen, a precursor or a large ligand, or was on Mo or a compound.", "Against the 7 densest layers seen in vacuum on Ru and Rh, the mean absolute error was 0.10 of a layer (17% of the mean size) in rev-vdW-DF2, 0.14 (23%) in r²SCAN+rVV10, 0.10 (17%) in optB88-vdW and 0.08 (14%) in RPBE. Ours end where one more molecule binds by under 30 kT, partly at assumed temperatures, and Cl's and Br's were 56% and 31% too dense in rev-vdW-DF2, though slow sticking may limit the measured ones. Against 2 measured falls of binding with coverage on Ru, the mean absolute error was 0.18 eV (41% of the mean size) in rev-vdW-DF2, 0.15 (34%) in r²SCAN+rVV10, 0.18 (40%) in optB88-vdW and 0.07 (16%) in RPBE. So rev-vdW-DF2 met our pass mark (20% in the layers, and 0.2 eV and 50% in the falls). No measured case was of a large ligand, or on Mo or a compound.", "For 42 random fragments and faces, a search twice as long from another seed differed by 0.010 eV a copy on average over 216 counts (4% of their mean change with coverage), and 0.24 at worst, where no atom of the slab had moved by over 0.8 Å. Where one had, it was 0.037 eV a copy on average over 69 counts (11% of their mean change with coverage), and 0.23 at worst.", "In 54 random cases with no spin in the narrower cells, VASP's r²SCAN+rVV10 gave the changes in a copy's mean energy with coverage within 0.011 eV of this program's on average (2.4% of their mean size), and 0.05 eV at worst."], "search": "At each count the learned potential PET-MAD began 64 to 128 relaxations, of ordered and random arrangements and of changes to the lowest. Another learned potential also ranked the lowest, with short anneals. DFT relaxed up to 5 of each count, and a lower one may exist.", "reaction": "7 CH4(g) → (EtCp)* + 9.5 H2(g)", "how_to_read": "A further copy's energy is the mean for those added since the row before. Structures have z from the clean slab's highest atom, and leave out H. Distances between copies leave out H.", "clean_face_in_rev-vdW-DF2": {"sides_Å": [[13.64, 0.0], [-2.73, 13.37]], "repeats_of_its_smallest_cell": 10, "work_function_eV": 5.53, "highest_atoms_Å": "Ir 2.46 10.25 -2.24; Ir 9.01 11.59 -2.24; Ir 3.00 7.58 -2.24; Ir 9.55 8.91 -2.24; Ir 3.55 4.90 -2.24; Ir 10.10 6.24 -2.24; Ir 4.10 2.23 -2.24; Ir 10.64 3.57 -2.24; Ir 1.91 12.92 -2.24; Ir 11.19 0.89 -2.24; Ir -2.19 10.69 -1.36; Ir 4.36 12.03 -1.36; Ir -1.64 8.02 -1.36; Ir 4.90 9.36 -1.36; Ir -1.10 5.35 -1.36; Ir 5.45 6.68 -1.36; Ir -0.55 2.67 -1.36; Ir 5.99 4.01 -1.36; Ir -0.01 0.00 -1.36; Ir 6.54 1.34 -1.36; Ir 0.25 9.80 -0.72; Ir 6.80 11.14 -0.72; Ir 0.80 7.13 -0.72; Ir 7.34 8.46 -0.72; Ir 1.34 4.45 -0.72; Ir 7.89 5.79 -0.72; Ir 1.89 1.78 -0.72; Ir 8.44 3.12 -0.72; Ir -0.30 12.47 -0.72; Ir 8.98 0.44 -0.72; Ir 2.08 11.56 0.00; Ir 8.62 12.90 0.00; Ir 2.62 8.89 0.00; Ir 9.17 10.23 0.00; Ir 3.17 6.22 0.00; Ir 9.72 7.55 0.00; Ir 3.71 3.54 0.00; Ir 10.26 4.88 0.00; Ir 4.26 0.87 0.00; Ir 10.81 2.21 0.00"}, "layers": [{"copies": 1, "per_nm²": 0.5, "each_further_copy_eV": {"rev-vdW-DF2": 4.06, "r²SCAN+rVV10": 4.58, "optB88-vdW": 4.15, "RPBE": 6.49, "range": "2.43 eV, 50% of their mean size (0.52 eV without RPBE)", "signs": "agree"}, "in_rev-vdW-DF2": {"copies_by_their_bonds": {"C to 1 Ir (×5)": 1}, "bonds_to_the_slab_Å": {"C–Ir": "2.16 to 2.23"}, "mean_bader_charge_e": -0.09, "work_function_eV": 4.92, "largest_move_of_a_slab_atom_Å": 0.12, "structure_Å": "C 6.86 1.49 2.67; C 5.47 0.94 3.01; C 4.34 1.51 2.19; C 4.05 2.96 2.15; C 2.65 3.14 1.87; C 2.02 1.81 1.57; C 3.11 0.82 1.87"}}, {"copies": 2, "per_nm²": 1.1, "each_further_copy_eV": {"rev-vdW-DF2": 4.11, "r²SCAN+rVV10": 4.64, "optB88-vdW": 4.19, "RPBE": 6.6, "range": "2.49 eV, 51% of their mean size (0.53 eV without RPBE)", "signs": "agree"}, "mean_of_all_copies_eV": {"rev-vdW-DF2": 4.09, "r²SCAN+rVV10": 4.61, "optB88-vdW": 4.17, "RPBE": 6.55}, "in_rev-vdW-DF2": {"copies_by_their_bonds": {"C to 1 Ir (×5)": 2}, "bonds_to_the_slab_Å": {"C–Ir": "2.15 to 2.23"}, "to_the_nearest_other_copy_Å": "4.07", "mean_bader_charge_e": -0.14, "work_function_eV": 4.48, "largest_move_of_a_slab_atom_Å": 0.13, "structure_Å": "C 12.33 8.12 2.68; C 10.93 7.61 3.02; C 9.81 8.19 2.18; C 9.52 9.64 2.15; C 8.12 9.82 1.88; C 7.49 8.49 1.58; C 8.58 7.50 1.88; C 6.29 4.25 2.73; C 4.92 3.62 3.01; C 3.80 4.18 2.18; C 3.49 5.63 2.16; C 2.09 5.80 1.88; C 1.47 4.47 1.57; C 2.57 3.49 1.87"}}, {"copies": 3, "per_nm²": 1.6, "each_further_copy_eV": {"rev-vdW-DF2": 4.45, "r²SCAN+rVV10": 4.97, "optB88-vdW": 4.47, "RPBE": 7.18, "range": "2.73 eV, 52% of their mean size (0.52 eV without RPBE)", "signs": "agree"}, "mean_of_all_copies_eV": {"rev-vdW-DF2": 4.21, "r²SCAN+rVV10": 4.73, "optB88-vdW": 4.27, "RPBE": 6.76}, "in_rev-vdW-DF2": {"copies_by_their_bonds": {"C to 1 Ir (×5)": 2, "C to 1 Ir (×4)": 1}, "bonds_to_the_slab_Å": {"C–Ir": "2.13 to 2.24"}, "to_the_nearest_other_copy_Å": "3.41 to 3.64", "mean_bader_charge_e": -0.16, "work_function_eV": 4.12, "largest_move_of_a_slab_atom_Å": 0.14, "structure_Å": "C 12.34 7.91 2.73; C 10.92 7.44 3.02; C 9.85 8.09 2.17; C 9.64 9.56 2.14; C 8.24 9.82 1.90; C 7.54 8.52 1.60; C 8.58 7.48 1.87; C 6.29 4.15 2.74; C 4.91 3.55 3.01; C 3.80 4.13 2.18; C 3.51 5.58 2.15; C 2.11 5.77 1.87; C 1.47 4.44 1.57; C 2.56 3.45 1.86; C 5.37 12.70 2.72; C 5.17 11.25 2.32; C 3.77 10.81 2.18; C 2.62 11.65 2.21; C 1.44 10.82 2.04; C 1.89 9.40 2.05; C 3.34 9.42 2.11"}}, {"copies": 4, "per_nm²": 2.2, "each_further_copy_eV": {"rev-vdW-DF2": 4.56, "r²SCAN+rVV10": 5.1, "optB88-vdW": 4.59, "RPBE": 7.22, "range": "2.66 eV, 50% of their mean size (0.54 eV without RPBE)", "signs": "agree"}, "mean_of_all_copies_eV": {"rev-vdW-DF2": 4.3, "r²SCAN+rVV10": 4.82, "optB88-vdW": 4.35, "RPBE": 6.87}, "in_rev-vdW-DF2": {"copies_by_their_bonds": {"C to 1 Ir (×4)": 2, "C to 1 Ir (×5)": 2}, "bonds_to_the_slab_Å": {"C–Ir": "2.13 to 2.22"}, "to_the_nearest_other_copy_Å": "3.36", "mean_bader_charge_e": -0.18, "work_function_eV": 3.84, "largest_move_of_a_slab_atom_Å": 0.17, "structure_Å": "C 7.55 1.83 2.75; C 7.34 0.38 2.34; C 5.94 -0.05 2.21; C 4.80 0.82 2.21; C 3.61 0.01 2.03; C 4.04 -1.42 2.03; C 5.49 -1.42 2.15; C 13.01 8.52 2.75; C 12.81 7.07 2.34; C 11.40 6.64 2.21; C 10.26 7.51 2.21; C 9.08 6.70 2.03; C 9.50 5.27 2.04; C 10.95 5.26 2.14; C 10.13 13.12 4.33; C 10.07 13.36 2.81; C 9.15 12.39 2.11; C 9.41 10.94 2.10; C 8.16 10.25 1.89; C 7.07 11.24 1.64; C 7.73 12.57 1.91; C 4.22 8.07 3.01; C 4.66 6.62 2.84; C 3.70 5.71 2.12; C 3.95 4.25 2.09; C 2.70 3.57 1.89; C 1.61 4.57 1.64; C 2.28 5.89 1.91"}}, {"copies": 5, "per_nm²": 2.7, "each_further_copy_eV": {"rev-vdW-DF2": 6.84, "r²SCAN+rVV10": 7.48, "optB88-vdW": 6.92, "RPBE": 10.06, "range": "3.22 eV, 41% of their mean size (0.64 eV without RPBE)", "signs": "agree"}, "mean_of_all_copies_eV": {"r²SCAN+rVV10": 5.35, "optB88-vdW": 4.86, "RPBE": 7.51}, "in_rev-vdW-DF2": {"copies_by_their_bonds": {"C to 1 Ir (×5)": 3, "C to 1 Ir (×4)": 2}, "bonds_to_the_slab_Å": {"C–Ir": "2.09 to 2.30"}, "to_the_nearest_other_copy_Å": "2.97 to 3.48", "mean_bader_charge_e": -0.23, "work_function_eV": 3.68, "largest_move_of_a_slab_atom_Å": 0.23, "structure_Å": "C 6.95 10.33 4.20; C 8.11 10.18 3.20; C 7.62 9.90 1.75; C 7.32 8.46 1.57; C 5.99 8.23 1.16; C 5.29 9.51 0.96; C 6.33 10.57 1.24; C 7.34 5.16 3.04; C 8.46 6.00 3.67; C 9.65 6.20 2.78; C 10.48 5.13 2.32; C 11.61 5.69 1.60; C 11.42 7.16 1.60; C 10.23 7.43 2.35; C -0.48 10.30 2.94; C -0.36 11.80 2.69; C 1.00 12.28 2.32; C 2.21 11.53 2.28; C 3.24 12.41 1.79; C 2.73 13.81 1.84; C 1.32 13.71 2.15; C 12.85 0.31 4.33; C 12.93 0.09 2.81; C 11.67 0.52 2.12; C 10.48 -0.28 1.92; C 9.30 0.59 1.63; C 9.83 1.97 1.85; C 11.26 1.93 2.08; C 0.94 6.48 4.04; C 1.37 6.90 2.63; C 2.15 5.82 1.92; C 3.56 5.59 2.15; C 3.82 4.14 2.14; C 2.57 3.48 1.85; C 1.50 4.49 1.58"}}, {"copies": 6, "per_nm²": 3.3, "each_further_copy_eV": {"rev-vdW-DF2": 7.3, "r²SCAN+rVV10": 8.03, "optB88-vdW": 7.11, "RPBE": 10.39, "range": "3.28 eV, 40% of their mean size (0.92 eV without RPBE)", "signs": "agree"}, "mean_of_all_copies_eV": {"rev-vdW-DF2": 5.22, "r²SCAN+rVV10": 5.8, "optB88-vdW": 5.24, "RPBE": 7.99}, "in_rev-vdW-DF2": {"copies_by_their_bonds": {"C to 1 Ir (×5)": 3, "C to 1 Ir (×3)": 2, "C to 1 Ir (×4)": 1}, "bonds_to_the_slab_Å": {"C–Ir": "2.09 to 2.41"}, "to_the_nearest_other_copy_Å": "2.99 to 3.28", "mean_bader_charge_e": -0.24, "work_function_eV": 3.66, "largest_move_of_a_slab_atom_Å": 0.33, "structure_Å": "C 7.56 11.10 5.40; C 8.38 10.23 4.44; C 9.01 10.98 3.31; C 8.91 12.33 3.06; C 9.74 12.72 1.91; C 10.47 11.48 1.55; C 9.94 10.41 2.34; C 1.99 -0.29 4.00; C 2.63 -0.52 2.63; C 2.92 0.77 1.91; C 1.81 1.71 1.49; C 2.33 3.08 1.77; C 3.71 3.00 2.18; C 4.07 1.58 2.22; C 8.80 1.96 4.55; C 8.78 3.17 3.61; C 10.05 3.40 2.85; C 10.56 4.66 2.47; C 11.75 4.47 1.69; C 12.04 3.02 1.67; C 10.94 2.39 2.36; C 5.72 5.77 3.59; C 5.81 5.35 2.11; C 6.72 6.27 1.37; C 6.40 7.72 1.27; C 7.58 8.45 1.61; C 8.72 7.51 1.83; C 8.11 6.17 1.66; C -0.93 8.03 3.71; C -0.85 8.20 2.18; C 0.49 7.77 1.67; C 1.69 8.64 1.94; C 2.83 7.77 2.09; C 2.42 6.37 1.92; C 0.97 6.42 1.64; C 3.61 10.65 4.05; C 4.45 10.53 2.78; C 4.59 11.82 2.05; C 3.47 12.61 1.49; C 4.10 13.95 1.05; C 5.57 13.79 1.27; C 5.78 12.48 1.89"}}, {"copies": 7, "per_nm²": 3.8, "each_further_copy_eV": {"rev-vdW-DF2": 8.12, "r²SCAN+rVV10": 9.05, "optB88-vdW": 7.94, "RPBE": 9.88, "range": "1.94 eV, 22% of their mean size (1.11 eV without RPBE)", "signs": "agree"}, "mean_of_all_copies_eV": {"rev-vdW-DF2": 5.64, "r²SCAN+rVV10": 6.26, "optB88-vdW": 5.62, "RPBE": 8.26}, "in_rev-vdW-DF2": {"copies_by_their_bonds": {"C to 1 Ir (×5)": 3, "C to 1 Ir": 2, "C to 1 Ir (×3); H to 1 Ir": 1, "C to 1 Ir (×3)": 1}, "bonds_to_the_slab_Å": {"C–Ir": "2.06 to 2.31", "H–Ir": "1.89"}, "to_the_nearest_other_copy_Å": "2.99 to 3.24", "mean_bader_charge_e": -0.23, "work_function_eV": 3.94, "largest_move_of_a_slab_atom_Å": 0.22, "structure_Å": "C 5.59 8.84 3.42; C 5.74 8.58 1.91; C 5.04 9.64 1.11; C 3.62 9.86 1.53; C 3.37 11.33 1.52; C 4.59 11.98 0.98; C 5.72 11.00 1.09; C 11.28 4.39 4.61; C 11.51 4.84 3.16; C 10.63 4.08 2.22; C 10.83 2.63 2.13; C 9.58 2.01 1.79; C 8.56 3.07 1.52; C 9.26 4.34 1.87; C -0.33 11.64 5.35; C 1.18 11.86 5.26; C 1.61 12.75 4.13; C 0.91 13.10 3.01; C 1.69 14.07 2.21; C 2.96 14.21 2.96; C 2.90 13.44 4.08; C 6.36 5.12 4.80; C 7.58 5.86 5.34; C 8.36 6.61 4.31; C 8.05 6.82 2.99; C 9.10 7.66 2.34; C 10.10 7.85 3.43; C 9.64 7.27 4.57; C 1.44 7.81 4.74; C 0.40 7.12 3.85; C 0.11 7.82 2.54; C -0.46 7.18 1.33; C -1.36 8.21 0.74; C -0.77 9.51 1.20; C 0.04 9.18 2.38; C 1.46 2.41 3.94; C 1.59 2.35 2.41; C 2.37 3.53 1.87; C 1.53 4.72 1.56; C 2.40 5.91 1.87; C 3.73 5.44 2.13; C 3.72 3.98 2.17; C 7.18 12.06 5.36; C 7.34 12.81 4.04; C 8.38 12.22 3.13; C 9.25 12.99 2.24; C 10.18 12.08 1.63; C 9.81 10.72 2.05; C 8.71 10.90 3.01"}}, {"copies": 8, "per_nm²": 4.4, "each_further_copy_eV": {"rev-vdW-DF2": 8.23, "r²SCAN+rVV10": 9.1, "optB88-vdW": 8.04, "RPBE": 11.25, "range": "3.21 eV, 35% of their mean size (1.06 eV without RPBE)", "signs": "agree"}, "mean_of_all_copies_eV": {"rev-vdW-DF2": 5.96, "r²SCAN+rVV10": 6.62, "optB88-vdW": 5.93, "RPBE": 8.63}, "in_rev-vdW-DF2": {"copies_by_their_bonds": {"C to 1 Ir (×3)": 4, "C to 1 Ir (×5)": 2, "C to 1 Ir": 2}, "bonds_to_the_slab_Å": {"C–Ir": "2.12 to 2.38"}, "to_the_nearest_other_copy_Å": "2.77 to 3.26", "mean_bader_charge_e": -0.21, "work_function_eV": 3.72, "largest_move_of_a_slab_atom_Å": 0.28, "structure_Å": "C -2.60 8.17 4.96; C -3.12 9.17 3.91; C -2.39 9.02 2.61; C -1.33 9.80 2.28; C -0.45 9.18 1.29; C -1.15 7.90 0.92; C -2.41 7.82 1.73; C 5.73 1.84 5.04; C 5.01 2.56 3.88; C 5.76 2.38 2.59; C 6.84 3.15 2.27; C 7.72 2.49 1.30; C 7.00 1.21 0.95; C 5.73 1.17 1.74; C 6.50 8.63 4.06; C 7.06 9.26 2.77; C 7.33 8.20 1.74; C 8.50 7.28 1.90; C 7.99 5.93 1.59; C 6.65 6.01 1.13; C 6.25 7.44 1.17; C 1.03 1.88 4.06; C 1.58 2.54 2.79; C 1.84 1.50 1.73; C 3.03 0.60 1.88; C 2.55 -0.76 1.59; C 1.20 -0.70 1.13; C 0.77 0.72 1.17; C 9.04 3.88 5.24; C 9.54 2.75 4.35; C 10.41 3.20 3.21; C 10.64 4.51 2.84; C 11.63 4.57 1.77; C 12.08 3.17 1.58; C 11.25 2.34 2.41; C 5.11 -1.82 5.52; C 4.37 -1.66 4.18; C 4.98 -2.54 3.13; C 5.90 -2.14 2.04; C 6.54 -3.40 1.61; C 5.88 -4.49 2.26; C 4.92 -3.92 3.18; C 11.53 -1.34 6.65; C 12.03 -0.32 5.62; C 11.50 -0.61 4.24; C 12.24 -0.96 3.14; C 11.32 -1.28 2.02; C 9.97 -1.06 2.60; C 10.09 -0.64 3.89; C 3.25 5.68 6.65; C 3.79 6.60 5.54; C 3.30 6.18 4.19; C 4.07 5.75 3.13; C 3.19 5.35 2.01; C 1.82 5.59 2.54; C 1.90 6.11 3.80"}}], "denser_layers": "With 9 copies PET-MAD's relaxations left no such layer: two copies came within bonding distance (32 starts). DFT didn't try that count. Beyond 6 in the cell further copies bind over 3.5 eV more weakly than a lone one in rev-vdW-DF2, so those rows are forced packings. A real layer may saturate well before that.", "whether_the_methods_agree_on_further_copies": {"margin_eV": 0.05, "on_each_member's_sign": {"agree": 8, "disagree": 0}, "on_each_pair's_order": {"agree": 24, "disagree": 2, "too_close_to_tell": 2}}, "run_times": ["a search for a fragment's layers with the learned potential PET-MAD (280 atoms): 9,107 s on 16 vCPUs (Intel Xeon).", "anneals by molecular dynamics, and relaxations with a learned potential, and not DFT, 8 runs (136 to 248 atoms): 111 to 149 s each on one shared H100.", "relaxations with a learned potential, and not DFT, 8 runs (136 to 248 atoms): 2 to 5 s each on one shared H100.", "rev-vdW-DF2 relaxation of a slab in our DFT code, 35 runs (120 to 248 atoms): 117 to 1,690 s each on 16 vCPUs (AMD EPYC).", "rev-vdW-DF2 single point on a slab in our DFT code, with a search for lower electronic states, 10 runs (120 to 248 atoms): 68 to 842 s each on 16 vCPUs (AMD EPYC).", "r²SCAN+rVV10 single point on a slab in our DFT code, with a search for lower electronic states, 9 runs (120 to 248 atoms): 256 to 1,002 s each on 16 vCPUs (AMD EPYC, Intel Xeon).", "optB88-vdW single point on a slab in our DFT code, with a search for lower electronic states, 9 runs (120 to 248 atoms): 85 to 382 s each on 16 vCPUs (AMD EPYC, Intel Xeon).", "RPBE single point on a slab in our DFT code, with a search for lower electronic states, 9 runs (120 to 248 atoms): 68 to 150 s each on 16 vCPUs (AMD EPYC, Intel Xeon)."]}